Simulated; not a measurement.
{"step": "MoO(OH)Br2* → MoO2Br2* + H*", "face": "Mo(111)", "about": "Part of a network of reactions for the thermal atomic layer deposition of Mo on itself. The slab was cut from the crystal at rev-vdW-DF2's lattice (a = 3.149 Å), and is 9.7 Å thick, with its lowest 50% of atoms held. In rev-vdW-DF2 its surface energy is 8% above that of the lowest face that was tried, (110). In rev-vdW-DF2's tests of this slab with Cl, CO and an adatom, a finer k-mesh than the energies' moved an energy of adsorption by up to 0.03 eV (1.5%), a wider cell (where the site was the same) by 0.010 eV (0.6%), and more held layers by 0.06 eV (3.7%), where the percentages are of those energies' mean size.", "method": "Plane-wave PAW DFT in our DFT code. rev-vdW-DF2 made the structures and vibrations, from starts that learned potentials proposed, and r²SCAN+rVV10, optB88-vdW and RPBE are single points on those structures. optB88-vdW is close kin to rev-vdW-DF2, so their agreement shows little, and RPBE has no dispersion, so it binds large fragments too weakly. A star marks what is adsorbed. Each fragment is alone in its cell on a clean face, where a film that grows is crowded and rough. Energies are electronic, with no zero-point energy unless they say so. The slab is Mo84, with its lowest 42 atoms held, in a cell of 1.20 nm² by 25 Å, with a dipole correction. Its k-mesh is 2×2 shifted for structures and 3×3 shifted for energies, which are extrapolated from a Gaussian smearing of 0.2 eV. Each energy had a search for lower electronic states. rev-vdW-DF2's also tested for a magnet, and the other methods have spin only where it found one. Wavenumbers are with the slab held still, so by the reduced mass the stretch of a bond to one of its atoms is too low, by up to about half where that atom is much the lighter. Reactants and products are each at their lowest found, and apart, from runs that aren't among those timed here. For a metal complex that any cycle doses, a whole silane, H2, O2, O3 and N2O, that is only among the forms in which it lands from the gas. Atoms count as bonded within 1.22 times the sum of their covalent radii plus 0.1 Å, and hollows of different stacking aren't told apart.", "search": "The learned potential PET-MAD began 18 scans and 40 guesses with the bonds half made, and refined the lowest, which it also tried at 24 other places. Another learned potential climbed from 32 copies of the lowest tops. DFT tried 1 of the lowest paths, and a lower one may exist. Moves between sites and conformers are taken to be faster than the step. One calculator jumped between all these structures, which is the likely cause of any warning on its trajectory's energy.", "known_errors": ["Against 15 barriers of small molecules on Ru, Rh, Ir and NiAl, derived from measurements (three are those of functionals that match molecular beams, one of them RPBE), the mean absolute error was 0.41 eV (46% of the mean size) in rev-vdW-DF2, 0.50 (55%) in r²SCAN+rVV10, 0.35 (39%) in optB88-vdW and 0.16 (18%) in RPBE. On average rev-vdW-DF2 put the 7 from the gas 0.56 eV (77%) too low, the 5 splittings on the surface 0.29 eV (31%) too low and the 3 recombinations 0.28 eV (22%) too high. In rev-vdW-DF2, 29 differences between them of over 0.2 eV (0.87 on average) were 58% off, and 86% had the right sign. So rev-vdW-DF2 missed our pass mark (0.2 eV and 25%, with differences under 50% off and 85% right in sign). RPBE met it. Trends between faces are barely tested. No measured case had a halogen, a precursor or a large ligand, or was on Mo or a silicide.", "In all 26 whole reactions that were checked against tabulated enthalpies (of metal halides, carbonyls and RuO₄), all four methods put the way from the gaseous precursor to the film too far uphill, by a mean 1.6 to 1.9 eV a molecule (47% to 57% of the mean size). Their spread doesn't show this error, and how it's shared among the steps is unknown.", "A random 162 steps were searched again on PET-MAD alone, about three times as hard and from another seed. In rev-vdW-DF2 its top was over 0.1 eV lower (about 14% of a typical barrier) in 24, and that much higher in 11. Only 10 of the lower ones were converged saddles that lead to the products, and those were at most 0.5 eV lower.", "As a test of the program alone, VASP made r²SCAN+rVV10 single points on the same structures for 1099 steps of smaller fragments without spin. Its barriers differed from our DFT code's by a mean 0.004 eV (0.6% of their mean size), and by at most 0.03."], "outcome": "On the lowest proposed path DFT couldn't converge this step's saddle, so the barrier is only an estimate, which may be too high or too low. The top is no stationary point: DFT relaxed it with its reacting coordinates held where PET-MAD's path was highest, and with springs on any other bond within the adsorbate that was about to part. ", "reaction_energy_eV": {"rev-vdW-DF2": -0.91, "r²SCAN+rVV10": -0.93, "optB88-vdW": -0.93, "RPBE": -0.94, "range": "0.03 eV, 3% of their mean size (0.02 eV without RPBE)", "signs": "agree"}, "in_rev-vdW-DF2": {"apart": {"MoO(OH)Br2*": "Mo to 7 Mo; Br to 2 Mo (×2); O to 2 Mo; O to 1 Mo", "MoO2Br2*": "Mo to 7 Mo; Br to 2 Mo (×2); O to 1 Mo; O to 2 Mo", "H*": "H to 2 Mo"}, "at_the_top": {"bonds_to_the_slab_Å": {"Mo1–Mo(s)": [2.63, 2.75, 2.91, 2.97, 3.05, 3.05, 3.31], "Br2–Mo(s)": [2.7, 2.76], "Br3–Mo(s)": [2.66, 2.69], "O4–Mo(s)": [2.05, 2.32], "H5–Mo(s)": [1.93], "O6–Mo(s)": [1.87]}, "own_bonds_Å": {"Mo1–Br2": 2.71, "Mo1–Br3": 2.76, "Mo1–O4": 2.06, "Mo1–O6": 1.98}, "bader_charge_e": -1.92, "bader_charges_e": {"Mo1": 0.95, "Br2": -0.53, "Br3": -0.49, "O4": -1.02, "H5": 0.14, "O6": -0.97}, "work_function_eV": {"clean": 4.27, "with_it": 4.48}, "d_band_centre_of_the_bonded_atoms_when_clean_eV": -0.17, "largest_move_of_a_slab_atom_Å": 0.26, "wavenumbers_cm-1": "1423i 62 71 84 104 126 131 145 154 179 259 282 390 425 492 621 643 1345", "structure_Å": "Mo1 0.00 0.00 1.13; Br2 0.38 -2.55 1.99; Br3 -2.60 -0.47 1.91; O4 1.93 0.67 1.39; H5 2.27 1.87 1.22; O6 -0.48 1.76 1.88; Mo(s) 0.05 -0.16 -1.49; Mo(s) -2.45 0.35 -0.64; Mo(s) 0.92 -2.63 -0.65; Mo(s) 1.73 1.79 -0.64; Mo(s) -0.82 2.44 0.17; Mo(s) 2.68 -0.71 0.07; Mo(s) -1.63 -2.19 0.13"}}, "run_times": ["a search for a fragment's poses with the learned potential PET-MAD (90 atoms): 918 s on 16 vCPUs (Intel Xeon).", "a search for a step's saddles with the learned potential PET-MAD (90 atoms): 1,013 s on 16 vCPUs (AMD EPYC).", "rev-vdW-DF2 search for a saddle and its ends in our DFT code, with the learned potential PET-MAD choosing the steps (90 atoms): 4,293 s on 16 vCPUs (AMD EPYC).", "rev-vdW-DF2 relaxation of a slab in our DFT code (84 atoms): 71 s on 16 vCPUs (Intel Xeon).", "rev-vdW-DF2 single point on a slab in our DFT code, with a search for lower electronic states, 3 runs (84 to 90 atoms): 55 to 1,397 s each on 16 vCPUs (AMD EPYC, Intel Xeon).", "r²SCAN+rVV10 single point on a slab in our DFT code, with a search for lower electronic states, 2 runs (84 to 90 atoms): 183 to 308 s each on 16 vCPUs (AMD EPYC).", "optB88-vdW single point on a slab in our DFT code, with a search for lower electronic states, 2 runs (84 to 90 atoms): 68 to 81 s each on 16 vCPUs (AMD EPYC, Intel Xeon).", "RPBE single point on a slab in our DFT code, with a search for lower electronic states, 2 runs (84 to 90 atoms): 52 to 168 s each on 16 vCPUs (AMD EPYC, Intel Xeon).", "searches for saddles and their ends with a learned potential, and not DFT (90 atoms): 15 s on one shared H100.", "rev-vdW-DF2 force constants of an adsorbate by finite differences in our DFT code (90 atoms): 740 s on 16 vCPUs (AMD EPYC)."]}